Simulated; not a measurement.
{"formula": "MnRh2Ga3", "space_group": "P4/mmm", "property": "altermagnetism and spin splitting", "method": {"name": "r²SCAN", "program": "dft", "known_error": "Its classing of a given order agreed with a second analysis for all 137 antiferromagnets in our tests, so it is as sure as the calculated order and structure."}, "notes": ["The remaining notes are on the crystal's structure and ground state.", "r²SCAN can give a metal moments that are too large, or that the real one lacks, and can choose the wrong order."], "values": {"is_altermagnet": false, "largest_spin_moment_within_a_sphere_μB": 3.23}, "structure": {"cell": {"a": 2.938, "c": 9.516}, "sites": [["Mn", "1a", 0, 0, 0], ["Rh", "2g", 0, 0, 0.3382], ["Ga", "1d", 0.5, 0.5, 0.5], ["Ga", "2h", 0.5, 0.5, 0.1731]], "relaxed_in": "r²SCAN", "starting_structure": "a calculated one from the Alexandria database"}, "ground_state": {"method": "r²SCAN", "program": "dft", "energy_above_hull_meV_per_atom": 50, "magnetic_order": "antiferromagnetic"}, "notes_on_the_results": {"notes": ["In the calculated order, spins are parallel out to 9.29 Å, and opposed in all of the Mn–Mn pairs at 9.52 Å and in all at 9.96 Å. The real crystal's pattern can be another.", "It isn't an altermagnet, since a translation takes one spin's atoms to the other's, which makes the two spins' bands the same at every k-point. None of the orders that were searched is one."]}}